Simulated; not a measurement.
{"formula": "C8H10K2N2Zn", "space_group": "C2/c", "property": "effective masses", "method": {"name": "r²SCAN+rVV10 without spin–orbit coupling or phonons, as the bare bands' conductivity masses, averaged over each edge's carriers at 300 K", "program": "The DFT code and BoltzTraP2 26.3.1"}, "notes": ["A carrier's mass is the harmonic mean over directions.", "The distance to the next band is the least at one k-point, among the states within 0.1 eV of the edge.", "Coordinates of k are in the reciprocal axes of the conventional cell.", "The remaining notes are on the crystal's structure and ground state.", "The gap in r²SCAN+rVV10 is typically 20 to 30% too narrow, by our tests."], "caution": "Some of these results are doubtful; see the notes after them.", "structure": {"cell": {"a": 14.693, "b": 12.473, "c": 7.048, "beta": 111.52}, "sites": [["K", "4c", 0.25, 0.25, 0], ["K", "4e", 0, 0.1121, 0.25], ["Zn", "4e", 0, 0.8196, 0.25], ["C", "8f", 0.0752, 0.2656, 0.6118], ["C", "8f", 0.0994, 0.0889, 0.96], ["C", "8f", 0.1259, 0.3039, 0.5241], ["C", "8f", 0.1607, 0.0329, 0.0853], ["N", "8f", 0.119, 0.4199, 0.0441], ["H", "8f", 0.059, 0.3873, 0.0616], ["H", "8f", 0.1028, 0.4174, 0.8907], ["H", "8f", 0.1189, 0.499, 0.0789], ["H", "8f", 0.1692, 0.3364, 0.4446], ["H", "8f", 0.2126, 0.0172, 0.6964]], "relaxed_in": "r²SCAN+rVV10", "starting_structure": "a measured one from the Crystallography Open Database"}, "values": {"electron_mass_mₑ": 5.0, "electron_masses_by_direction_mₑ": {"along b": 2.8, "at 10° from c": 6.8, "at 10° from the normal to the bc plane": 10}, "electron_density_of_states_mass_mₑ": 7.2, "effective_density_of_conduction_states_at_300_K_per_cm3": 4.8e+20, "conduction_bottom_at": "near k = (0.35, 0, 0.02)", "distance_to_the_next_conduction_band_eV": 0.0, "hole_mass_mₑ": 4.2, "hole_masses_by_direction_mₑ": {"along c": 1.5, "normal to the bc plane": 39, "along b": 46}, "hole_density_of_states_mass_mₑ": 5.5, "effective_density_of_valence_states_at_300_K_per_cm3": 3.3e+20, "valence_top_at": "Γ", "distance_to_the_next_valence_band_eV": 0.16}, "ground_state": {"method": "r²SCAN+rVV10", "program": "dft", "energy_above_hull_meV_per_atom": 384, "magnetic_order": "none"}, "notes_on_the_results": {"notes": ["The conduction band comes within 0.02 eV of its bottom at Γ too.", "The remaining notes are on the crystal's structure and ground state.", "Its volume ends 7% smaller than in the measured structure from which it began."], "on_the_method": {"known_error": "We have no test on bands as narrow as its electrons' and holes', whose masses depend strongly on the functional, and whose real carriers often hop as small polarons."}}, "run_times": {"this_property": ["r²SCAN+rVV10 single point with band energies, 6 runs (46 atoms, 18 k-points): from 8 s (bands at 1 k-point) to 58 s (bands at 320 k-points) on 16 vCPUs (AMD EPYC), summing to 3.7 min.", "BoltzTraP2, band interpolation and Boltzmann transport (46 atoms, 13 bands, 440 irreducible k-points): 7 s on 4 vCPUs (AMD EPYC).", "Together these used 59 vCPU-minutes."]}}